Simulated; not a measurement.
{"formula": "Be2SeS", "space_group": "I-42d", "property": "point defect", "of": {"defect": "interstitial H"}, "method": {"name": "DD-RSH-CAM supercell at one k-point, with the atoms held where r²SCAN left them after a search in PBEsol, and corrected for its size", "program": "VASP 6.6.1, with our DFT code for the band gap and the permittivities, and pydefect 0.10.1 for the correction", "known_error": "Hydrogen's levels were 0.13 eV from measured ones on average in eight semiconductors, though in wide gaps it came out deep where a shallow state is also seen."}, "notes": ["Charges from +1 to −1 were calculated, in a supercell of 64 atoms whose images lie 10.0 Å apart. There, at one mean-value k-point, away from Γ, VASP relaxed ten defect structures with PBEsol, and then, with r²SCAN, the best at each charge that the defect held. A relaxation stops, often at its first step in the second functional, once it is predicted to gain under 4 meV more in the first or 8 meV in the second, and that gain is counted. One that runs out of steps may have up to 50 meV left. The size correction (after Kumagai and Oba) uses a static permittivity of 7.3.", "Only its likeliest places were calculated, so a lower one may have been missed. Only the nearest neighbours are listed, so longer bonds may be left out.", "The remaining notes are on the crystal's structure and ground state.", "The gap in r²SCAN is typically 20 to 30% too narrow, by our tests."], "structure": {"cell": {"a": 5.015, "c": 10.022}, "sites": [["Be", "8d", 0.268, 0.25, 0.125], ["Se", "4a", 0, 0, 0], ["S", "4b", 0, 0, 0.5]], "relaxed_in": "r²SCAN", "starting_structure": "a calculated one from the Alexandria database"}, "values": {"host_band_gap_eV": 4.21, "stable_charges": [1, -1], "transition_levels": [{"charges": "+1/-1", "above_valence_band_eV": 2.26, "below_conduction_band_eV": 1.95}]}, "ground_state": {"method": "r²SCAN", "program": "our DFT code", "energy_above_hull_meV_per_atom": 10, "magnetic_order": "none"}, "notes_on_the_results": {"notes": ["VASP then ran DD-RSH-CAM on three of the defect's structures and on the perfect cell, with the atoms held. Those are the states that were stable in r²SCAN or might become so, and the hybrid hasn't tested any other charge. The valence-band top is the perfect cell's highest level, moved by r²SCAN's step from its k-point to the true top, and the gap of 4.2 eV is DD-RSH-CAM's by our DFT code. DD-RSH-CAM's share of exact exchange falls from 100% at short range to 19% at long range, which is the inverse of the crystal's electronic permittivity, and is half way between at 0.4 Å.", "As the Fermi level rises through the gap, the defect's charge goes from +1 to −1. (+1/−1) lies 2.26 eV above the valence-band top and 1.95 eV below the conduction-band bottom. It takes more than one electron at once (negative U), and there the charge 0 lies 0.57 eV higher.", "Counting from the valence-band top, the study from r²SCAN's energies, in HSE06's gap of 3.7 eV, has (+1/−1) at 1.90 eV. That puts (+1/−1) 1.80 eV below HSE06's conduction-band bottom.", "At a charge of +1, it has 1 S at 1.35 Å, and one Be atom has moved 0.8 Å away from it. At a charge of −1, it has 2 Be at 1.43 Å."]}, "run_times": {"this_property": ["Our DFT code, r²SCAN DFPT permittivity and Born charges with their ground state (8 atoms, 75 k-points, further k-points of its own for the field's response): 14 s on 4 vCPUs (AMD EPYC).", "Our DFT code, RPA@r²SCAN dielectric matrix at one q-point with its ground state (8 atoms, 9 k-points, 1,131 empty bands, 150 eV screening cutoff): 23 s on 16 vCPUs (Intel Xeon).", "Our DFT code, DD-RSH-CAM single point (8 atoms, 75 k-points): 16 s on 16 vCPUs (Intel Xeon).", "Our DFT code, DD-RSH-CAM's screened stand-in single point with band energies (8 atoms, 75 k-points, bands at 1 k-point): 25 s on 16 vCPUs (Intel Xeon).", "Our DFT code, r²SCAN single point (8 atoms, 75 k-points): 5 s on 4 vCPUs (Intel Xeon).", "Our DFT code, HSE06 single point with band energies (8 atoms, 75 k-points, bands at 1 k-point): 10 s on 16 vCPUs (AMD EPYC).", "Our DFT code, r²SCAN single point with band energies (8 atoms, 147 k-points, bands at 4 k-points): 6 s on 4 vCPUs (Intel Xeon).", "Our DFT code, r²SCAN DFPT Γ-point phonons, permittivity and Born charges with their ground state (8 atoms, 75 k-points, further k-points of its own for the field's response): 25 s on 4 vCPUs (AMD EPYC).", "pydefect, finite-size charge corrections, 12 runs: 1 to 3 s each on 4 vCPUs, summing to 25 s.", "Its runs, timed or not, include those on the perfect crystal, and the semilocal search for the defect's structures."]}}